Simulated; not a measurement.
{"formula": "Ta2Ga5", "space_group": "P4/mbm", "property": "optical response and colour of a metal", "method": {"name": "r²SCAN", "program": "dft", "known_error": "In our tests on 21 metals, its reflectance near 633 nm missed the measured one by 4 percentage points in the median, but by 19 to 28 in copper, TiN and AuAl₂, and in an earlier test by 38 in VN."}, "notes": ["The spectrum is that of independent particles, without local fields or spin–orbit coupling. The free electrons' damping isn't calculated, but taken as 0.1 eV. The transitions between bands are smeared by 0.1 eV, and their lifetimes, which would smooth peaks and dips, are left out.", "A reflectance is a flat surface's at normal incidence, and the colour is that of its mirror reflection in daylight. They and ε are means over polarisations. The film is free-standing and has that mean ε, and the sunlight is AM1.5G. The sphere is far smaller than the wavelength, and a value for a range is a mean over photon energy.", "The lowest plasmon is taken as the first energy at which ε₁ rises through zero with an ε₂ under 2, or under 5 if that zero is sharp. The strongest peak of energy loss can lie far higher. Over 8 eV ε₁ often grazes zero, so the plasmon can be many eV wide, and another zero could have counted. Its energy hasn't been tested against measurement."], "structure": {"cell": {"a": 9.226, "c": 2.783}, "sites": [["Ta", "4g", 0.1807, 0.6807, 0], ["Ga", "2c", 0, 0.5, 0.5], ["Ga", "8j", 0.0599, 0.2084, 0.5]], "relaxed_in": "r²SCAN", "starting_structure": "a calculated one, made by putting other elements into a structure from the Materials Project or the Crystallography Open Database and relaxing it with the learned potential PET-OMat"}, "values": {"unscreened_plasma_energy_of_free_electrons_eV": 3.45, "least_unscreened_plasma_energy_over_polarisations_eV": 3.36, "polarisation_of_plasmon_and_onset": "none, as they are those of the mean ε", "lowest_plasmon_eV": 16.48, "interband_onset_eV": null, "reflectance_percent": {"450 nm": 50, "550 nm": 53, "633 nm": 54, "650 nm": 55}, "permittivity_at_633_nm": {"ε1": 3.0, "ε2": 24}, "interband_ε2": {"0.5 eV": 46, "0.75 eV": 45, "1 eV": 41, "1.25 eV": 32, "1.5 eV": 34, "2 eV": 23, "3 eV": 19, "5 eV": 13}, "colour_CIELAB": {"L*": 78, "a*": 1, "b*": 3, "C*": 3}, "sunlight_absorbed_by_an_opaque_piece_percent": 43, "daylight_through_a_10_nm_film_percent": 21, "width_of_hyperbolic_range_eV": 0.0, "absorption_of_a_small_sphere_in_water_um2_per_um3": {"400 to 700 nm": 12, "700 to 1350 nm": 4.0}, "mean_interband_ε2_from_800_to_2500_nm": 39}, "ground_state": {"method": "r²SCAN", "program": "dft", "energy_above_hull_meV_per_atom": 11, "magnetic_order": "none"}, "notes_on_the_results": {"notes": ["The free electrons' plasma energy is 3.45 eV (3.4 across c and 3.6 along c). The mean ε₁ first rises through zero at 0.49 eV, but with an ε₂ of 57 that is too damped to count as a plasmon. The lowest zero that is sharp, or has little loss, is the plasmon at 16.48 eV.", "Up to 8 eV, the mean ε₂ of the transitions between bands has a local peak of 45 at 0.5 eV. It is already over 1 at 0.3 eV, the lowest energy that is looked at, so no onset is given. A clear window, in which it stays under 1 just above the plasmon, is looked for only where the plasmon lies under 5 eV.", "At 633 nm, depending on the polarisation, it reflects 58% across c and 48% along c, a contrast of 10 points.", "The absorption of a small sphere of it in water has no strong, clear peak between 0.5 and 5 eV, but rises to 41 μm² per μm³ by 5 eV. The sphere's plasmon needs ε₁ near −3.5 and a small ε₂.", "From 2.97 eV to 4.04 eV, ε₁ is negative for one polarisation and positive for another, and that is the widest of several such stretches. But to count as hyperbolic it has to be larger in size than ε₂ in both, and no such range is 0.05 eV wide. Within that stretch it comes nearest at 3.88 eV, where ε is −2.4 + 13i across c and 5.0 + 27i along c."]}, "run_times": {"this_property": ["r²SCAN single point with independent-particle optics (14 atoms, 256 k-points, 183 bands, k·p interpolation between the k-points): 4.2 min on 4 vCPUs (AMD EPYC)."]}}